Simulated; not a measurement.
{"formula": "Pt6CuZn10", "space_group": "P-31m", "property": "plasma frequency and Fermi velocity", "method": {"name": "r²SCAN", "program": "The DFT code and BoltzTraP2 26.3.1", "known_error": "In our tests on 28 metals, its plasma frequencies missed the measured ones by 13% in the median and were mostly too high, most of all in the magnets Fe and FeSn, at 1.7 and 2.6 times the measured."}, "notes": ["The sums over the Fermi surface are at 300 K, without spin–orbit coupling. The plasma frequency is Drude's, unscreened. All electrons are taken to have one mean free path λ, which isn't calculated. Correlations that make electrons heavier are left out."], "caution": "Some of these results are doubtful; see the notes after them.", "values": {"plasma_frequency_eV": 5.55, "rms_fermi_velocity_1e5_m_per_s": 7.49, "resistivity_times_mean_free_path_1e-16_ohm_m2": 12.7, "lowest_plasma_frequency_eV": 5.4, "highest_plasma_frequency_eV": 5.85, "resistivity_times_mean_free_path_along_best_axis_1e-16_ohm_m2": 11.4, "resistivity_times_mean_free_path_along_worst_axis_1e-16_ohm_m2": 13.4}, "structure": {"cell": {"a": 7.411, "c": 5.193}, "sites": [["Pt", "6k", 0.3565, 0, 0.1892], ["Cu", "1a", 0, 0, 0], ["Zn", "2c", "1/3", "2/3", 0], ["Zn", "2d", "1/3", "2/3", 0.5], ["Zn", "6k", 0.292, 0, 0.677]], "relaxed_in": "r²SCAN", "starting_structure": "a calculated one from the Alexandria database"}, "ground_state": {"method": "r²SCAN", "program": "dft", "energy_above_hull_meV_per_atom": 89, "magnetic_order": "none"}, "notes_on_the_results": {"notes": ["The plasma frequency is 5.40 eV in the ab plane and 5.85 along c, with a root mean square of 5.55. On their own k-mesh, these sums have 0.31 states per eV and atom at the Fermi level.", "The resistivity times λ is 13.4 × 10⁻¹⁶ Ω m² in the ab plane and 11.4 along c, with a harmonic mean of 12.7.", "A check of the slopes at some points suggests that the interpolation makes the plasma frequency about 3% too low."]}, "run_times": {"this_property": ["r²SCAN single point with band energies, 35 runs (17 atoms, 162 k-points): from 15 s (bands at 44 k-points) to 3.3 min (bands at 654 k-points) on 16 vCPUs, summing to 46 min.", "BoltzTraP2, band interpolation and Boltzmann transport, 5 runs (17 atoms, 7 bands): from 7 s (44 irreducible k-points) to 41 s (1,963 irreducible k-points) on 4 vCPUs (AMD EPYC), summing to 73 s.", "BoltzTraP2, band interpolation and Boltzmann transport, 2 runs (17 atoms, 7 bands): 1.9 min (5,324 irreducible k-points) and 17 min (14,896 irreducible k-points) on 32 vCPUs.", "Together these used 22 vCPU-hours."]}}